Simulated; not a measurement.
{"formula": "Sr6Au5As", "space_group": "Immm", "property": "relaxed structure and formation energy", "method": {"name": "r²SCAN", "program": "dft", "known_error": "On alloys and other crystals with few anions or none in our tests, it missed measured formation enthalpies by 0.05 eV per atom and volumes by 1.5% on average. Its competing phases and elements may have used any of our builds. Put on one zero, their energies agreed within 0.13 meV per atom in nine of ten, but about one magnetic run in fifty ended in another state."}, "notes": ["A learned potential took the relaxation's first steps, and DFT finished it. No distortion of lower symmetry was looked for, except any that an order of spins or orbitals brings, so the crystal may be unstable against one.", "The values with spin–orbit coupling rest on a further run, with no atom moved. All the others leave it out.", "The hull is built from a list of measured and predicted phases of these elements, in the same method. Most of those were relaxed by a learned potential and then loosely by DFT, which in a few left the potential's cell as it was.", "In our tests the cohesive energies of 22 transition metals missed by 0.4 eV per atom on average, and a compound carries its elements' errors in proportion.", "The states at the Fermi level are averaged over about 0.1 eV.", "A label such as Sr1 counts that element's sites, in the structure's order.", "The formation energy is relative to fcc Sr (ferromagnetic in r²SCAN, unlike the real metal; the moments lower that metal by about 8 meV per Sr atom), fcc Au and black As (not its usual form).", "Our list of phases has no other structure of this formula, so none was compared."], "values": {"formation_energy_eV_per_atom": -0.868, "energy_above_hull_meV_per_atom": 63, "cohesive_energy_eV_per_atom": 3.43, "band_gap_eV": 0.0, "states_at_fermi_level_per_eV_per_atom": 0.48, "unenhanced_sommerfeld_coefficient_mJ_per_K2_per_mol_of_atoms": 1.14, "density_g_per_cm3": 7.92, "volume_Å3_per_atom": 27.71, "magnetic_order": "none", "formation_energy_with_spin_orbit_eV_per_atom": -0.858, "band_gap_with_spin_orbit_eV": 0.0, "states_at_fermi_level_with_spin_orbit_per_eV_per_atom": 0.46, "dimensions_of_bonding": 3, "is_polar": false, "nearest_neighbours_Å": {"Sr–Au": 3.23, "Sr–As": 3.25}, "neighbours": {"Sr1": "2 As at 3.25 Å, 6 Au (2 at 3.32, 2 at 3.34 and 2 at 3.44 Å) and 5 Sr (1 at 3.71 and 4 at 3.77 Å)", "Sr2": "7 Au at 3.23 to 3.36 Å, 1 As at 3.26 Å and 6 Sr at 3.76 to 3.89 Å", "Au1": "8 Sr (4 at 3.29 and 4 at 3.32 Å)", "Au2": "8 Sr (4 at 3.30, 2 at 3.34 and 2 at 3.36 Å)", "Au3": "8 Sr (2 at 3.23, 4 at 3.28 and 2 at 3.44 Å)", "As": "8 Sr (4 at 3.25 and 4 at 3.26 Å) [AsSr₈ cube]"}, "shortest_distances_of_other_pairs_Å": {"Au–Au": 3.7}, "lowest_mixture_of_other_formulas": [{"formula": "SrAu", "space_group": "P2_1/m", "share_of_atoms": 0.533, "formation_energy_eV_per_atom": -0.822, "structure_is_from": "the Materials Project"}, {"formula": "Sr3Au4", "space_group": "Immm", "share_of_atoms": 0.233, "formation_energy_eV_per_atom": -0.812, "structure_is_by_analogy": true}, {"formula": "Sr8AuAs5", "space_group": "I-4", "share_of_atoms": 0.233, "formation_energy_eV_per_atom": -1.299, "structure_is_from": "Alexandria"}], "energy_above_that_mixture_meV_per_atom": 63}, "structure": {"cell": {"a": 5.35, "b": 7.63, "c": 16.296}, "sites": [["Sr", "4g", 0, 0.2571, 0], ["Sr", "8l", 0, 0.2464, 0.3366], ["Au", "2b", 0, 0.5, 0.5], ["Au", "4i", 0, 0, 0.1657], ["Au", "4j", 0.5, 0, 0.3225], ["As", "2c", 0.5, 0.5, 0]], "relaxed_in": "r²SCAN", "before_relaxation": {"source": "a guess, made by putting other elements into a known structure and scaling its cell", "space_group": "Immm", "cell": {"a": 5.392, "b": 7.705, "c": 16.386}, "sites": [["Sr", "4g", 0, 0.2573, 0], ["Sr", "8l", 0, 0.2457, 0.3362], ["Au", "2b", 0, 0.5, 0.5], ["Au", "4i", 0, 0, 0.165], ["Au", "4j", 0.5, 0, 0.3219], ["As", "2c", 0.5, 0.5, 0]]}}, "notes_on_the_results": {"notes": ["No lower state came from starting with parallel or opposed spins."]}, "run_times": {"relaxation_and_ground_state": ["The learned potential PET-MAD, first guess at the structure, which DFT may not use (12 atoms): 15 s on 4 vCPUs (AMD EPYC).", "r²SCAN single point, 3 runs (12 atoms): from 14 s (120 k-points, light settings) to 31 s (243 k-points) on 4 vCPUs (AMD EPYC), summing to 61 s.", "r²SCAN single point, 8 runs (12 atoms, 120 k-points, spin-polarised, light settings): 8 to 15 s each on 16 vCPUs (AMD EPYC), summing to 82 s.", "r²SCAN relaxation (12 atoms, 135 k-points, 5 steps): 14 s on 16 vCPUs (AMD EPYC).", "r²SCAN single point with band energies (12 atoms, 135 k-points, bands at 110 k-points): 17 s on 16 vCPUs (AMD EPYC).", "r²SCAN single point with density of states (12 atoms, 72 k-points, 576-point k-mesh for the density of states): 13 s on 16 vCPUs (AMD EPYC).", "r²SCAN+SOC single point with density of states (12 atoms, 72 k-points, 576-point k-mesh for the density of states): 51 s on 16 vCPUs (AMD EPYC).", "Together these used 52 vCPU-minutes."]}}